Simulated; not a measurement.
{"formula": "Ho2Ni3Si5", "space_group": "Ibam", "property": "plasma frequency and Fermi velocity", "method": {"name": "r²SCAN", "program": "Our DFT code and BoltzTraP2 26.3.1", "known_error": "In our tests on 28 metals, its plasma frequencies missed the measured ones by 13% in the median and were mostly too high, most of all in the magnets Fe and FeSn, at 1.7 and 2.6 times the measured."}, "notes": ["BoltzTraP2 interpolated the bands from 2178 irreducible k-points. The sums over the Fermi surface are at 300 K, without spin–orbit coupling. The plasma frequency is Drude's, unscreened. All electrons are taken to have one mean free path λ, which isn't calculated. Correlations that make electrons heavier are left out.", "The remaining notes are on the crystal's structure and ground state.", "Ho is calculated as trivalent, with its 4f electrons held in the core, so their moment and levels are left out. Its PAW file is pslibrary's, regenerated with an added f projector that was set by agreement with VASP."], "values": {"plasma_frequency_eV": 3.33, "rms_fermi_velocity_1e5_m_per_s": 5.16, "resistivity_times_mean_free_path_1e-16_ohm_m2": 24.6, "lowest_plasma_frequency_eV": 2.66, "highest_plasma_frequency_eV": 3.7, "resistivity_times_mean_free_path_along_best_axis_1e-16_ohm_m2": 19.9, "resistivity_times_mean_free_path_along_worst_axis_1e-16_ohm_m2": 36.3}, "structure": {"cell": {"a": 9.522, "b": 11.009, "c": 5.605}, "sites": [["Ho", "8j", 0.2363, 0.369, 0], ["Ni", "4a", 0, 0, 0.25], ["Ni", "8j", 0.1136, 0.6339, 0], ["Si", "4b", 0.5, 0, 0.25], ["Si", "8g", 0, 0.235, 0.25], ["Si", "8j", 0.1514, 0.1076, 0]], "relaxed_in": "r²SCAN", "starting_structure": "a calculated one from the Materials Project"}, "ground_state": {"method": "r²SCAN", "program": "our DFT code", "energy_above_hull_meV_per_atom": 0, "magnetic_order_without_4f_moments": "none"}, "notes_on_the_results": {"notes": ["The plasma frequency is 3.70 eV along c, 3.54 along b and 2.66 along a, with a root mean square of 3.33. On their own k-mesh, these sums have 0.23 states per eV and atom at the Fermi level.", "The resistivity times λ is 19.9 × 10⁻¹⁶ Ω m² along c, 22.6 along b and 36.3 along a, with a harmonic mean of 24.6."]}, "run_times": {"this_property": ["Our DFT code, r²SCAN single point with band energies, 11 runs (20 atoms, 144 k-points): from 13 s (bands at 54 k-points) to 78 s (bands at 726 k-points) on 16 vCPUs (AMD EPYC), summing to 8.9 min.", "BoltzTraP2, band interpolation and Boltzmann transport, 5 runs (20 atoms, 5 bands): from 4 s (54 irreducible k-points) to 35 s (2,178 irreducible k-points) on 4 vCPUs (AMD EPYC), summing to 55 s.", "Together these used 2.4 vCPU-hours."]}}